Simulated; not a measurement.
{"fragment": "SiHCl2", "formula": "SiHCl2", "covered_by": "PF3*, 7 in the cell, or 4.4 a nm²", "face": "PtSi(011)", "about": "Part of a network of reactions for the thermal atomic layer deposition of PtSi on itself. The slab was cut from the crystal at rev-vdW-DF2's lattice (a = 5.657, b = 3.626, c = 5.967 Å), and is 8.2 Å thick, with its lowest 50% of atoms held and Si outermost. In rev-vdW-DF2 it had the lowest surface energy of 37 endings of 9 low-index faces that aren't polar, each in its smallest cell, at chemical potentials midway between those of the film's equilibria with its two neighbouring solids. In rev-vdW-DF2's tests of this slab with Cl, CO and an adatom, a finer k-mesh than the energies' moved an energy of adsorption by up to 0.02 eV (1.4%), and more held layers by 0.11 eV (9.7%), where the percentages are of those energies' mean size.", "method": "Plane-wave PAW DFT in our DFT code. rev-vdW-DF2 made the structures and vibrations, from starts that learned potentials proposed, and r²SCAN+rVV10, optB88-vdW and RPBE are single points on those structures. optB88-vdW is close kin to rev-vdW-DF2, so their agreement shows little. RPBE has no dispersion, so it binds large fragments too weakly, to the slab and to each other. A star marks what is adsorbed. Energies are electronic, with no zero-point energy unless they say so. PET-MAD ran with D3 dispersion. The slab is Pt48Si48, with its lowest 48 atoms held, in a cell of 1.58 nm² by 25 Å, with a dipole correction. Its k-mesh is 2×2 shifted for structures and 2×2 shifted for energies, which are extrapolated from a Gaussian smearing of 0.2 eV. Each energy had a search for lower electronic states. rev-vdW-DF2's also tested for a magnet, and the other methods have spin only where it found one. In a bond or a structure the slab's atoms are marked (s) and the layer's (l), and z is from the slab's highest atom under the layer alone. Atoms count as bonded within 1.22 times the sum of their covalent radii plus 0.1 Å, and hollows of different stacking aren't told apart. Wavenumbers are with the slab held still, so by the reduced mass the stretch of a bond to one of its atoms is too low, by up to about half where that atom is much the lighter. The layer is held still too, so the stretch of a heavy atom's bond to one of its light atoms can be several times too low. The layer's copies are spectators, and whatever the equation names is added to them. Every structure has that same count, which stay whole on the slab but are arranged anew, and its energy is taken against the layer alone, as its own search arranged it, which needn't be the lowest way. What is added can squeeze the spectators into the rest of a small cell, which can cost more than on a wide face at this coverage. Only a metal atom that is added, bare or in a complex, may bond to spectators, and not if one of its ligands is their like. Any other bond to one counts as another species, and so as another step. Whether such a layer would form, or last at a process's temperature, isn't tested here.", "the_layer_alone_in_rev-vdW-DF2": {"copies_by_their_bonds": {"P to 1 Pt": 3, "P to 1 Si": 2, "P to 2 Si": 2}}, "known_errors": ["Against 9 binding energies of H, O and small molecules on Ru, Rh and Ir, derived from measurements, the mean absolute error was 0.33 eV (29% of the mean size) in rev-vdW-DF2, 0.49 (43%) in r²SCAN+rVV10, 0.33 (29%) in optB88-vdW and 0.29 (25%) in RPBE. In rev-vdW-DF2, all of them were too strong. RPBE's error is mostly that of NH₃ and two alkanes, which it binds too weakly or not at all. In rev-vdW-DF2, 7 differences between them of over 0.2 eV (0.61 on average) were 25% off, and 100% had the right sign. So rev-vdW-DF2 missed our pass mark (0.2 eV and 25%, with differences under 50% off and 85% right in sign). Trends between faces are barely tested. No measured case had a halogen, a precursor or a large ligand, or was on Mo or a compound.", "That check is of clean faces. Among spectators only two values were checked, water's binding among O on Ru and CO's barrier to burning among O on Rh (with 0.44 of a layer, against the measured 0.5), and the mean absolute error was 0.18 eV (20% of the mean size) in rev-vdW-DF2, 0.33 (37%) in r²SCAN+rVV10, 0.18 (21%) in optB88-vdW and 0.27 (30%) in RPBE. These are too few for a pass.", "A lower arrangement may exist. A fragment that is no step's reactant has seldom had such a start.", "Of 161 random states and tops on covered faces, a search twice as long from another seed found one lower by over 0.1 eV for 29 (18%), by 1.12 eV at most, and only a higher one for 25. It found one for 1 of the 2 that had none.", "In 14 random cases with no spin in the narrower cells, VASP's r²SCAN+rVV10 gave the saddles' heights over their two ends within 0.008 eV of this program's on average (1.0% of their mean size), and 0.04 eV at worst."], "search": "The learned potential PET-MAD relaxed 64 starts, and then 48 changes to the lowest. Some were set aside, as a spectator rose out of contact with the slab (20 starts); a spectator broke up (6 starts); it bonded to a spectator (1 start). Another learned potential relaxed the lowest again. DFT relaxed 4 of the proposed structures.", "reaction": "2 HCl(g) + SiH4(g) → SiHCl2* + 2.5 H2(g)", "its_energy_eV": {"covered": {"rev-vdW-DF2": -2.08, "r²SCAN+rVV10": -2.31, "optB88-vdW": -2.37, "RPBE": -0.59, "range": "1.78 eV, 97% of their mean size (0.29 eV without RPBE)", "signs": "agree"}, "clean": {"rev-vdW-DF2": -2.63, "r²SCAN+rVV10": -2.85, "optB88-vdW": -2.72, "RPBE": -1.92}}, "rise_from_the_clean_face_eV": {"rev-vdW-DF2": 0.55, "r²SCAN+rVV10": 0.54, "optB88-vdW": 0.35, "RPBE": 1.33, "range": "0.98 eV, 142% of their mean size (0.20 eV without RPBE)", "signs": "agree"}, "in_rev-vdW-DF2": {"bonded": "Si to 1 Si", "bonded_on_the_clean_face": "Si to 1 Si", "bonds_to_the_slab_Å": {"Si2–Si(s)": [2.35]}, "own_bonds_Å": {"Cl1–Si2": 2.06, "Si2–H3": 1.48, "Si2–Cl4": 2.08}, "bader_charge_e": -0.03, "bader_charges_e": {"Cl1": -0.71, "Si2": 2.01, "H3": -0.61, "Cl4": -0.72}, "work_function_eV": {"the_layer_alone": 4.98, "with_it": 5.25}, "wavenumbers_cm-1": "53 58 94 106 114 200 295 483 536 689 733 2230", "to_the_nearest_spectators_Å": ["H3–F(l) 2.31", "Cl1–F(l) 3.00", "Cl4–F(l) 3.06"], "structure_Å": "Cl1 0.00 0.00 3.33; Si2 0.24 1.54 1.98; H3 -0.94 2.44 2.12; Cl4 1.90 2.62 2.62; Si(s) 0.60 0.87 -0.24; F(l) -2.64 3.89 2.70; F(l) -1.43 -2.60 2.89; F(l) 3.94 0.41 3.19"}, "doubts": ["Some of these results are doubtful; see the notes after them."], "notes_on_the_results": {"doubts": ["SiHCl2*, with the layer, moves an atom of the slab by about 1.59 Å, so it doesn't simply lie on the face as that was cut.", "In rev-vdW-DF2 3 of 4 starts of SiHCl2* didn't stay as they were. The lowest of those bonded to a spectator, or changed or pushed off one, 0.88 eV below the given state, which may be short-lived."]}, "run_times": ["a search for a fragment's layers with the learned potential PET-MAD (144 atoms): 4,446 s on 16 vCPUs (AMD EPYC).", "anneals by molecular dynamics, and relaxations with a learned potential, and not DFT (124 atoms): 162 s on one shared H100.", "relaxations with a learned potential, and not DFT, 2 runs (124 to 128 atoms): 2 s each on one shared H100.", "rev-vdW-DF2 relaxation of a slab in our DFT code, 9 runs (124 to 128 atoms): 180 to 2,093 s each on 16 vCPUs (AMD EPYC, Intel Xeon).", "rev-vdW-DF2 single point on a slab in our DFT code, with a search for lower electronic states, 3 runs (124 to 128 atoms): 105 to 524 s each on 16 vCPUs (AMD EPYC, Intel Xeon).", "a search for a fragment's poses with the learned potential PET-MAD (100 atoms): 444 s on 16 vCPUs (AMD EPYC).", "a search for a fragment's poses among spectators with the learned potential PET-MAD (128 atoms): 1,249 s on 16 vCPUs (Intel Xeon).", "r²SCAN+rVV10 single point on a slab in our DFT code, with a search for lower electronic states, 2 runs (124 to 128 atoms): 312 to 487 s each on 16 vCPUs (AMD EPYC, Intel Xeon).", "optB88-vdW single point on a slab in our DFT code, with a search for lower electronic states, 2 runs (124 to 128 atoms): 80 to 133 s each on 16 vCPUs (AMD EPYC, Intel Xeon).", "RPBE single point on a slab in our DFT code, with a search for lower electronic states, 2 runs (124 to 128 atoms): 60 to 114 s each on 16 vCPUs (AMD EPYC, Intel Xeon).", "rev-vdW-DF2 force constants of an adsorbate by finite differences in our DFT code (128 atoms): 576 s on 16 vCPUs (AMD EPYC)."]}